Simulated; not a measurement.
{"reaction": "Ta(NtBu)(NEtMe)3 → Ta(NtBu)(NEtMe)2 + NEtMe", "what": "Loss of NEtMe from (tert-butylimido)tris(ethylmethylamido)tantalum (TBTEMT) as a radical, in the gas", "ligands": {"NtBu": "tert-butylimido", "NEtMe": "ethylmethylamido"}, "about": "Each species is calculated as one uncharged molecule in vacuum, in its lowest form found, whatever its form in a real solid, liquid or vapour. Molecules are chosen to fill series, and some have never been made.", "series": ["Loss of NEtMe from M(NtBu)(NEtMe)3 as a radical, in the gas", "Loss of X from Ta(NtBu)X3 as a radical, in the gas", "Loss of NEtMe from Ta(NEtMe)3Z (Z doubly bound) as a radical, in the gas"], "method": {"program": "The DFT code, in Gaussian basis sets, with all electrons and scalar relativity (X2C).", "structures": "Shapes, conformers and spins were searched with the learned potential OrbMol-v2. The lowest few of each spin were then relaxed in PBE0-D3(BJ), which also gave the harmonic vibrations. That used x2c-TZVPPall on C and H, and the energies' basis on other atoms.", "energies": "Single points on those structures, each with a search for lower electronic states, in x2c-TZVPPall (quadruple zeta from K on) with added diffuse functions, and with no counterpoise correction. Open shells are unrestricted, and so is a singlet where that lowers it. Each species has the spin that is lowest in ωB97M-V, which is the main method. ωB97M(2) is a double hybrid. Its second-order term can fail badly for a partly filled d shell, above all in the first row.", "thermal_terms": "An ideal gas at 1 bar, of rigid rotors with PBE0-D3(BJ)'s unscaled harmonic vibrations. The entropy of modes under about 100 cm⁻¹ is damped by Grimme's formula. Only one conformer counts, so entropies and free energies of floppy molecules are rough. All the methods share these terms, and the spin–orbit shift.", "charges_and_bond_orders": "Intrinsic charges and spin populations come from the DFT code's own form of intrinsic atomic orbitals, and bond orders are Wiberg–Mayer indices in similar orbitals.", "spin_orbit_coupling": "Its shift is that of self-consistent two-component PBE0, in a triple-zeta basis with spin–orbit core potentials on heavy atoms. A light degenerate radical has its first-order lowering instead, and a free F, Cl or Br atom has its hydride's shift plus that lowering (an atom's from the DFT code's built-in PBE atom)."}, "check_against_measurements": "This reaction counts as unchecked, as the check had too few cases like it. On 30 measured transition metals' bond enthalpies (nearly all to F, Cl or methyl, and none of them to Zr or Hf), ωB97M-V is off by a mean of 18 kJ/mol (4.8%), and passes the marks that were set beforehand.", "check_of_the_search": "Of 139 random reactions that were searched again, with 2.5 times the effort and other random starts, 0 of 263 species and 2 of 32 saddles came out over 4 kJ/mol lower. The largest fall in a barrier was 41 kJ/mol (13%). The reaction enthalpies moved by a mean of 0.1 kJ/mol (0.04%). That leaves out 1 whose repeat hadn't ended.", "products_less_reactants": {"enthalpy_at_298_K_kJ_per_mol": {"ωB97M-V": 380.4, "PBE0-D3(BJ)": 368.9, "r²SCAN-D4": 354.7, "ωB97M(2)": 389.9}, "agreement": "The 4 values agree on its sign. They span 35 kJ/mol, or 9% of ωB97M-V's.", "its_parts_kJ_per_mol": {"ωB97M-V electronic energy": 391.5, "spin–orbit shift": -0.1, "PBE0-D3(BJ) zero-point energy": -12.4, "heating to 298 K": 1.4}, "PBE0-D3(BJ)_entropy_at_298_K_J_per_mol_K": 214, "ωB97M-V_Gibbs_energy_at_1_bar_kJ_per_mol": {"298 K": 317, "500 K": 272, "700 K": 228}, "D3(BJ)_dispersion's_part_of_PBE0's_value_kJ_per_mol": 33.2}, "the_broken_bond_in_PBE0-D3(BJ)": {"ligand": "NEtMe", "distances_Å": {"Ta–N": 2.015}, "bond_order": 0.87, "relaxed_force_constant_N_per_m": 311, "ligand's_intrinsic_charge_e": -0.36, "ligand's_Bader_charge_e": -0.58, "electronic_energy_to_part_the_unrelaxed_fragments_kJ_per_mol": 404, "their_relaxation_afterwards_kJ_per_mol": {"the rest": -22, "the ligand": -2}}, "ceilings_on_the_rate": {"method": "A rough ceiling, as no path was searched: the equilibrium constant, times the rate at which the two products would rejoin if every collision of hard spheres 5 Å across did so, and at most kT/h. A barrier to rejoining, a change of spin or the need to line up makes the real rate lower, perhaps by powers of ten. It's the forward rate alone, in the high-pressure limit, so a small molecule at a reactor's pressure can be far slower, and a surface far faster. The rates aren't checked against measurements, and an error of 10 kJ/mol changes one 8-fold at 300 °C. The methods share their entropies, whose error can be tenfold too, and isn't in the spread.", "200 °C": {"log10_of_the_rate_per_s": {"ωB97M-V": -20.9, "PBE0-D3(BJ)": -19.7, "r²SCAN-D4": -18.1, "ωB97M(2)": -22.0}, "spread_across_methods_in_powers_of_ten": 3.9, "in_ωB97M-V": {"set_by": "the products' parting", "ΔH_kJ_per_mol": 379, "log10_of_the_prefactor_of_exp(−ΔH/RT)_per_s": 20.9}}, "300 °C": {"log10_of_the_rate_per_s": {"ωB97M-V": -13.6, "PBE0-D3(BJ)": -12.6, "r²SCAN-D4": -11.3, "ωB97M(2)": -14.5}, "spread_across_methods_in_powers_of_ten": 3.2, "in_ωB97M-V": {"set_by": "the products' parting", "ΔH_kJ_per_mol": 378, "log10_of_the_prefactor_of_exp(−ΔH/RT)_per_s": 20.8}}, "400 °C": {"log10_of_the_rate_per_s": {"ωB97M-V": -8.5, "PBE0-D3(BJ)": -7.6, "r²SCAN-D4": -6.5, "ωB97M(2)": -9.2}, "spread_across_methods_in_powers_of_ten": 2.7, "in_ωB97M-V": {"set_by": "the products' parting", "ΔH_kJ_per_mol": 376, "log10_of_the_prefactor_of_exp(−ΔH/RT)_per_s": 20.7}}}, "species": [{"species": "Ta(NtBu)(NEtMe)3", "name": "(tert-butylimido)tris(ethylmethylamido)tantalum (TBTEMT)", "formula": "C13H33N4Ta", "spin": "singlet", "starts_relaxed": {"by the learned potential": 56, "by DFT, until clearly higher": 2}, "in_PBE0-D3(BJ)": {"bonds_to_the_centre": [{"ligand": "NtBu", "count": 1, "distances_Å": {"Ta–N": 1.775}, "bond_order": 2.0, "relaxed_force_constant_N_per_m": 711, "ligand's_intrinsic_charge_e": -0.44}, {"ligand": "NEtMe", "count": 1, "distances_Å": {"Ta–N": 2.015}, "bond_order": 0.87, "relaxed_force_constant_N_per_m": 311, "ligand's_intrinsic_charge_e": -0.36}, {"ligand": "NEtMe", "count": 1, "distances_Å": {"Ta–N": 1.978}, "bond_order": 1.0, "relaxed_force_constant_N_per_m": 348, "ligand's_intrinsic_charge_e": -0.27}, {"ligand": "NEtMe", "count": 1, "distances_Å": {"Ta–N": 1.993}, "bond_order": 0.94, "relaxed_force_constant_N_per_m": 338, "ligand's_intrinsic_charge_e": -0.32}], "angles_degrees": {"N–Ta–N": [107, 109, 110, 114]}, "centre's_charge_e": {"intrinsic": 1.39, "Bader": 2.55}, "dipole_moment_D": 1.58, "highest_filled_level_eV": -5.77, "orbital_gap_eV": 5.49, "zero_point_energy_kJ_per_mol": 1199.7, "entropy_at_298_K_J_per_mol_K": 725, "strongest_harmonic_infrared_bands_[cm⁻¹,km/mol]": [[1341, 380], [2976, 350], [2991, 112], [3049, 114], [3127, 244]], "atoms_Å": "Ta 0.000 0.000 0.000; C 2.880 -2.605 1.153; C 2.909 -1.216 0.513; C 3.595 -0.231 1.460; C 3.679 -1.281 -0.806; N 1.569 -0.789 0.261; H 3.892 -2.972 1.338; H 2.365 -3.311 0.500; H 2.347 -2.570 2.106; H 4.617 -0.546 1.684; H 3.039 -0.162 2.397; H 3.630 0.764 1.013; H 4.707 -1.614 -0.642; H 3.196 -1.977 -1.494; H 3.707 -0.299 -1.280; C 1.753 2.614 -0.994; C 0.924 2.952 0.227; N -0.049 1.935 0.562; C -0.935 2.397 1.608; H 2.304 1.681 -0.850; H 1.122 2.498 -1.877; H 2.480 3.404 -1.192; H 0.396 3.901 0.048; H 1.589 3.136 1.086; H -1.499 3.284 1.287; H -1.652 1.624 1.889; H -0.381 2.675 2.516; C -3.386 -1.788 -0.162; C -2.722 -0.724 0.698; N -1.342 -1.005 1.050; C -1.183 -2.097 1.979; H -3.441 -2.746 0.356; H -4.405 -1.491 -0.421; H -2.820 -1.929 -1.084; H -2.764 0.234 0.160; H -3.306 -0.564 1.617; H -1.538 -3.051 1.572; H -0.132 -2.214 2.231; H -1.743 -1.905 2.905; C 1.228 -0.237 -3.838; C 0.275 -0.989 -2.921; N -0.395 -0.149 -1.948; C -1.448 0.658 -2.523; H 1.693 -0.921 -4.551; H 0.716 0.538 -4.411; H 2.018 0.237 -3.253; H -0.480 -1.511 -3.528; H 0.831 -1.758 -2.382; H -1.910 1.295 -1.764; H -1.078 1.330 -3.307; H -2.239 0.036 -2.966"}}, {"species": "Ta(NtBu)(NEtMe)2", "name": "(tert-butylimido)bis(ethylmethylamido)tantalum", "formula": "C10H25N3Ta", "spin": "doublet", "⟨S²⟩_in_ωB97M-V": 0.755, "starts_relaxed": {"by the learned potential": 48, "by DFT, until clearly higher": 2}, "in_PBE0-D3(BJ)": {"bonds_to_the_centre": [{"ligand": "NtBu", "count": 1, "distances_Å": {"Ta–N": 1.767}, "bond_order": 2.05, "relaxed_force_constant_N_per_m": 741, "ligand's_intrinsic_charge_e": -0.43}, {"ligand": "NEtMe", "count": 2, "distances_Å": {"Ta–N": 1.994}, "bond_order": 0.97, "relaxed_force_constant_N_per_m": 321, "ligand's_intrinsic_charge_e": -0.31}], "angles_degrees": {"N–Ta–N": [114, 117, 129]}, "centre's_charge_e": {"intrinsic": 1.05, "Bader": 2.02}, "centre's_intrinsic_spin_population": 1.12, "dipole_moment_D": 2.39, "highest_filled_level_eV": -4.92, "orbital_gap_eV": 3.58, "zero_point_energy_kJ_per_mol": 909.5, "entropy_at_298_K_J_per_mol_K": 625, "strongest_harmonic_infrared_bands_[cm⁻¹,km/mol]": [[1343, 401], [2975, 166], [2993, 195], [3038, 148], [3127, 170]], "atoms_Å": "Ta 0.000 0.000 0.000; C 3.168 0.285 2.343; C 3.086 0.090 0.829; C 3.783 1.255 0.127; C 3.769 -1.224 0.448; N 1.716 0.047 0.422; H 4.207 0.324 2.679; H 2.670 -0.540 2.857; H 2.677 1.217 2.630; H 4.831 1.320 0.429; H 3.288 2.195 0.377; H 3.743 1.126 -0.956; H 3.736 -1.371 -0.632; H 3.260 -2.064 0.923; H 4.814 -1.225 0.767; C -3.546 0.837 1.658; C -2.623 -0.358 1.474; N -1.209 -0.046 1.585; C -0.797 0.170 2.957; H -4.591 0.534 1.567; H -3.418 1.294 2.641; H -3.341 1.602 0.906; H -2.818 -0.813 0.495; H -2.876 -1.135 2.208; H 0.278 0.336 3.005; H -1.289 1.042 3.402; H -1.039 -0.702 3.579; C 1.738 -0.844 -2.929; C 0.268 -0.571 -3.142; N -0.439 -0.239 -1.926; C -1.848 -0.015 -2.179; H 2.217 -1.086 -3.880; H 1.883 -1.681 -2.245; H 2.236 0.025 -2.498; H 0.145 0.249 -3.865; H -0.207 -1.451 -3.602; H -2.373 0.311 -1.271; H -2.000 0.782 -2.918; H -2.354 -0.919 -2.544"}}, {"species": "NEtMe", "name": "ethylmethylaminyl radical", "formula": "C3H8N", "smiles": "CC[N]C", "spin": "doublet", "⟨S²⟩_in_ωB97M-V": 0.754}], "run_times": ["search over shapes, conformers and spins, with the learned potential OrbMol-v2, 3 runs (12 to 51 atoms): 22 to 1,245 s each on 4 vCPUs (AMD EPYC, Intel Xeon).", "PBE0-D3(BJ) relaxations and vibrations, in the DFT code (51 atoms): 1,061 s on 32 vCPUs (AMD EPYC).", "single points in four functionals, with PBE0's charges and bond orders, in the DFT code (51 atoms): 357 s on 32 vCPUs (AMD EPYC).", "PBE0-D3(BJ) relaxations and vibrations, in the DFT code (39 atoms): 1,548 s on 16 vCPUs (AMD EPYC).", "single points in four functionals, with PBE0's charges and bond orders, in the DFT code (39 atoms): 437 s on 16 vCPUs (AMD EPYC).", "PBE0-D3(BJ) relaxations and vibrations, in the DFT code (12 atoms): 32 s on 4 vCPUs (AMD EPYC).", "single points in four functionals, with PBE0's charges and bond orders, in the DFT code (12 atoms): 47 s on 4 vCPUs (AMD EPYC).", "PBE0 single points without and with spin–orbit coupling, in the DFT code, 2 runs (39 to 51 atoms): 60 to 233 s each on 16 vCPUs (AMD EPYC).", "PBE0 single points without and with spin–orbit coupling, in the DFT code (12 atoms): 33 s on 4 vCPUs (AMD EPYC).", "PBE0-D3(BJ) single points of the two unrelaxed fragments, in the DFT code (39 atoms): 41 s on 16 vCPUs (AMD EPYC)."]}